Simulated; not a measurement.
{"formula": "BaYCuTe3", "space_group": "Cmcm", "property": "point defect", "of": {"defect": "Y on Cu's site"}, "method": {"name": "HSE06 supercell at one k-point, with the atoms held where r²SCAN+rVV10 left them after a search in PBEsol, and corrected for its size", "program": "VASP 6.6.1, with our DFT code for the band gap and the permittivities, and pydefect 0.10.1 for the correction"}, "notes": ["Charges from +2 to 0 were calculated, in a supercell of 48 atoms whose images lie 9.9 Å apart. There, at one mean-value k-point, away from Γ, VASP relaxed ten defect structures with PBEsol, and then, with r²SCAN+rVV10, the best at each charge that the defect held. A relaxation stops, often at its first step in the second functional, once it is predicted to gain under 4 meV more in the first or 8 meV in the second, and that gain is counted. One that runs out of steps may have up to 50 meV left. The size correction (after Kumagai and Oba) uses a static permittivity of 13.5 to 17.6 by axis.", "Only the nearest neighbours are listed, so longer bonds may be left out.", "A shallow level's depth isn't the hybrid's own, since the model takes its mass and permittivity from the study in r²SCAN.", "The remaining notes are on the crystal's structure and ground state.", "r²SCAN+rVV10 puts Cu's and Ag's filled d levels too high, so such a compound's gap is typically 0.6 to 1.1 eV too narrow, and can close.", "With spin–orbit coupling a gap in r²SCAN+rVV10 is usually too narrow, so it needn't be nearer the real one than the gap without."], "caution": "Some of these results are doubtful; see the notes after them.", "structure": {"cell": {"a": 4.41, "b": 14.79, "c": 11.355}, "sites": [["Ba", "4c", 0, 0.2507, 0.25], ["Y", "4a", 0, 0, 0], ["Cu", "4c", 0, 0.5334, 0.25], ["Te", "4c", 0, 0.9306, 0.25], ["Te", "8f", 0, 0.3625, 0.5613]], "relaxed_in": "r²SCAN+rVV10", "starting_structure": "a measured one from the Crystallography Open Database"}, "values": {"host_band_gap_eV": 1.16, "stable_charges": [2, 1, 0], "further_charges_may_be_stable": true, "transition_levels": [{"charges": "+2/+1", "above_valence_band_eV": 1.04, "below_conduction_band_eV": 0.12, "kind": "shallow donor"}, {"charges": "+1/0", "above_valence_band_eV": 1.13, "below_conduction_band_eV": 0.03, "kind": "shallow donor"}]}, "ground_state": {"method": "r²SCAN+rVV10", "program": "our DFT code", "energy_above_hull_meV_per_atom": 0, "magnetic_order": "none"}, "notes_on_the_results": {"notes": ["VASP then ran HSE06 on two of the defect's structures and on the perfect cell, with the atoms held. Those are the states that were stable in r²SCAN or might become so, and the hybrid hasn't tested any other charge. The valence-band top is the perfect cell's highest level, moved by r²SCAN's step from its k-point to the true top, and the gap of 1.2 eV is HSE06's by our DFT code. These values leave out spin–orbit coupling, which narrows the ground state's gap by 0.19 eV.", "As the Fermi level rises through the gap, the defect's charge goes from +2 to +1, then 0. (+2/+1) is shallow: no deeper state of its electron was found, and a hydrogen-like model with a calculated band mass of 0.51 free-electron masses binds it by roughly 0.12 eV. (+1/0) is shallow: no deeper state of its electron was found, and a hydrogen-like model with a calculated band mass of 0.51 free-electron masses binds it by roughly 0.029 eV. No negative state was found to be stable in the gap.", "Counting from the valence-band top, the study from r²SCAN+rVV10's energies, in the same gap, has (+2/+1) shallow, about 0.12 eV from the conduction-band bottom by a hydrogen-like model; (+1/0) shallow, about 0.029 eV from the conduction-band bottom by a hydrogen-like model.", "At a charge of +2, it has 4 Te at 2.83 to 2.88 Å, where Cu had 4 Te at 2.64 to 2.68 Å.", "In HSE06 some of the charge is in a band at a charge of +1, so that state is left out.", "No run was made at a negative charge, since the search stops where PBEsol shows no level of the defect's own for more electrons, so such a state isn't ruled out.", "These further numbers aren't settled. A state at a charge of +1 isn't counted, since some of the charge is in a band. If it is counted, then by HSE06's own states, at +2 and +1, (+2/+1) lies 0.03 eV below the conduction-band bottom. The energy of so spread an electron depends on the cell. At its one k-point, the perfect crystal's lowest empty level lies 0.42 eV above the conduction-band bottom, and the electron gains up to 0.09 eV by exchange with itself."], "on_the_method": {"known_error": "This sort of defect wasn't checked systematically, but donors' levels deeper than 0.1 eV were 0.3 eV from measured ones on average, and anion vacancies' 0.5 eV."}}, "run_times": {"this_property": ["Our DFT code, r²SCAN single point, 2 runs (12 atoms): 10 s (24 k-points) and 18 s (120 k-points) on 4 vCPUs (AMD EPYC).", "Our DFT code, r²SCAN single point with band energies (12 atoms, 80 k-points, bands at 82 k-points): 15 s on 16 vCPUs (AMD EPYC).", "Our DFT code, r²SCAN single point with band energies (12 atoms, 80 k-points, bands at 17 k-points): 11 s on 4 vCPUs (AMD EPYC).", "Our DFT code, HSE06 single point with band energies (12 atoms, 48 k-points, bands at 1 k-point): 3.0 min on 16 vCPUs (AMD EPYC).", "Our DFT code, HSE06 single point (12 atoms, 48 k-points): 2.6 min on 16 vCPUs (AMD EPYC).", "Our DFT code, r²SCAN single point with band energies (12 atoms, 81 k-points, bands at 4 k-points): 20 s on 4 vCPUs (AMD EPYC).", "Our DFT code, r²SCAN DFPT Γ-point phonons, permittivity and Born charges with their ground state (12 atoms, 80 k-points, 605-point k-mesh for the density and further k-points of its own for the field's response): 2.7 min on 16 vCPUs (AMD EPYC).", "pydefect, finite-size charge corrections, 8 runs: 2 to 3 s each on 4 vCPUs (AMD EPYC), summing to 19 s.", "Its runs, timed or not, include those on the perfect crystal, and the semilocal search for the defect's structures."]}}